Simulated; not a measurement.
{"material": "amorphous Ge₃₇In₁₃Se₅₀", "family": "selector and phase-change alloys", "design": {"base": "Se", "second": "Ge", "second_percent": 37, "third": "In", "third_percent": 13, "fourth": null, "fourth_percent": 0}, "nominal_atomic_percent": {"Ge": 37.0, "In": 13.0, "Se": 50.0}, "method": "One cell of this glass, which learned potentials quenched from the melt and DFT then relaxed. One cell's values scatter about the glass's. The melts were cooled under a load, which was chosen to bring six trial glasses near their measured densities. So fast a quench leaves more disorder than a real glass has, and the composition may really crystallise or unmix. The cells were relaxed in r²SCAN+rVV10 at one k-point, without spin, first by VASP and then more tightly by our DFT code, which moved this cell's atoms by up to 0.14 Å. The density, the neighbours, the spectrum and HSE06's levels are our DFT code's, of the cells as it left them. The moduli, the formation energy and any dielectric constant are VASP's, of the cells as VASP had left them. A cell counts as relaxed if no force is over 0.15 eV/Å. A learned potential proposes how the ions follow a strain or a field, and directions in which it slides are pinned. That can leave one cell's modulus a fifth too high. The moduli are Voigt's averages, an upper bound. Neighbours are counted within 0.4 Å of the sum of their covalent radii but not across four-membered rings, and their means are over the atoms. The mean bond length averages each kind of bond's median. The formation energy is from the elements' crystals and molecules, whose runs had their own cutoff and k-meshes, with no correction. The electrons' responses are plain r²SCAN's. The spectrum is our DFT code's, of independent electrons on a 2×2×2 mesh, with the empty bands raised by HSE06's shift. Tauc's line is fitted where α is 100,000 to 400,000 per cm. The index is at 1550 nm, from that spectrum alone. The index leaves out the defects' absorption, below the Tauc gap or under 0.25 eV in r²SCAN. A nearly gapless cell's index can be a fifth from the others'. In plain r²SCAN this cell's gap is 0.51 eV at Γ, but 0.33 eV on the spectrum's mesh, so a gap at Γ overstates its band gap.", "check_against_measurements": {"summary": "Against measurements on chalcogenide films and glasses, this method's mean error, and its root-mean-square error in a change, were: density 3% low and 4% (32 cases, and 1 with no value); Young's modulus 14% low and 20% (32 cases); index 7% high and 11% (18 cases); dielectric constant κ 4% high and 24% (8 cases, and 2 with no value); Tauc gap 22% low and 29% (27 cases). Over amorphous materials of all sorts, they were 1% high and 2% for 50 bond lengths, and 1% high and 13% for 53 coordination numbers. Between like materials the Tauc gap did no better than predicting no change. There were too few cases to judge dielectric constant κ. No formation energy or thermal conductivity was compared. The check didn't have our DFT code's relaxation, spectra and levels, so the errors with those are untested.", "properties": {"density": {"bar": "met", "least_change_taken_as_resolved": "10%"}, "Young's modulus": {"bar": "missed, with an error in a change of 20%, against a bar of 13% and 44% for predicting no change", "least_change_taken_as_resolved": "22%"}, "refractive index": {"bar": "missed, with an error in a change of 11%, against a bar of 3.5% and 22% for predicting no change", "least_change_taken_as_resolved": "13%"}, "mean bond length": {"bar": "missed, with an error in a change of 2.7% among films, against a bar of 2% and 22% for predicting no change", "least_change_taken_as_resolved": "4%"}, "mean coordination number": {"bar": "missed, with an error in a change of 13% (15% among films), against a bar of 10% and 69% for predicting no change", "least_change_taken_as_resolved": "17%"}}, "failed": {"Tauc gap, between like materials": "an error in a change of 29%, against a bar of 9% and 24% for predicting no change"}}, "atoms_in_the_cell": {"Ge": 36, "In": 12, "Se": 49}, "density_g_per_cm3": 5.263, "youngs_modulus_gpa": null, "mean_coordination": 3.423, "mean_bond_length_angstrom": 2.586, "formation_energy_ev_per_atom": -0.237, "refractive_index": 4.329, "bulk_modulus_gpa": null, "shear_modulus_gpa": null, "hse06_gap_between_levels_at_gamma_ev": 0.748, "failures": ["It gave no response to a field. As VASP had left it, its ε∞ was very uneven or far too large, as a level in the gap can make it, and is left out."], "structure_from_the_learned_potential": {"cubic_cell_side_angstrom": 13.668, "positions_angstrom": {"Ge": [[8.197, 5.846, 9.693], [7.837, 6.755, 4.29], [10.825, 11.238, 12.445], [9.919, 1.749, 3.749], [13.126, 5.106, 0.858], [12.597, 0.118, 8.042], [2.585, 3.252, 3.11], [7.096, 10.869, 2.369], [0.466, 3.908, 9.52], [5.416, 9.907, 6.926], [4.713, 2.511, 10.641], [8.244, 6.408, 7.003], [12.469, 13.139, 2.024], [10.572, 13.615, 0.265], [0.083, 10.192, 9.863], [1.597, 2.839, 5.404], [4.779, 9.11, 4.576], [2.802, 3.023, 9.06], [3.656, 9.283, 0.338], [11.073, 8.531, 1.723], [5.433, 6.909, 3.177], [9.329, 10.423, 5.98], [13.624, 0.937, 5.56], [12.603, 1.53, 3.338], [3.427, 5.368, 2.058], [6.929, 3.811, 10.872], [1.271, 12.377, 2.326], [12.51, 9.743, 3.267], [9.159, 1.051, 6.091], [0.322, 0.565, 11.195], [8.808, 3.012, 7.534], [3.478, 4.902, 13.236], [9.801, 6.622, 2.646], [3.611, 11.655, 1.398], [6.727, 4.96, 0.756], [13.592, 6.285, 10.477]], "In": [[6.73, 1.427, 1.558], [8.917, 9.665, 9.426], [3.193, 12.527, 11.016], [6.552, 11.004, 12.615], [1.574, 10.944, 6.319], [11.063, 2.603, 10.985], [3.344, 7.605, 10.3], [5.175, 0.092, 7.612], [10.127, 7.46, 12.288], [3.25, 6.589, 6.846], [13.494, 6.244, 4.293], [6.086, 2.942, 4.975]], "Se": [[4.812, 11.36, 3.597], [8.623, 11.763, 11.209], [1.055, 7.948, 8.888], [6.88, 0.318, 5.571], [4.486, 1.66, 3.181], [0.657, 2.552, 1.817], [3.744, 11.454, 7.841], [4.168, 10.069, 11.553], [11.402, 9.399, 10.549], [12.534, 8.434, 5.226], [12.425, 7.584, 0.005], [6.599, 3.776, 7.406], [7.522, 2.937, 13.155], [9.882, 8.358, 7.328], [7.368, 11.124, 7.637], [8.934, 13.66, 2.325], [6.156, 9.117, 0.764], [3.619, 2.533, 12.763], [0.9, 4.995, 6.345], [1.006, 9.991, 2.297], [5.298, 13.051, 0.204], [5.476, 0.182, 10.314], [12.282, 2.82, 8.45], [9.088, 5.768, 0.512], [8.015, 9.25, 4.132], [0.2, 2.918, 11.737], [10.128, 4.847, 6.817], [5.257, 7.988, 8.274], [11.593, 4.944, 2.973], [2.438, 8.647, 5.241], [10.462, 5.449, 10.556], [8.122, 3.426, 3.303], [13.024, 10.956, 7.634], [3.898, 5.241, 9.009], [1.385, 12.951, 12.85], [10.184, 13.144, 7.478], [5.463, 5.973, 12.447], [11.829, 13.492, 10.658], [11.639, 11.825, 3.909], [1.265, 6.533, 2.092], [9.512, 9.748, 0.427], [7.757, 7.91, 11.011], [1.829, 6.446, 12.187], [4.596, 5.374, 4.93], [1.668, 0.19, 9.264], [8.633, 2.126, 9.825], [10.98, 2.299, 13.643], [1.76, 13.067, 4.718], [3.55, 2.273, 6.826]]}}, "structure_relaxed_by_dft": {"cubic_cell_side_angstrom": 13.537, "positions_angstrom": {"Ge": [[8.257, 5.83, 9.571], [7.8, 6.975, 4.437], [10.85, 11.297, 12.471], [9.875, 2.083, 3.466], [12.839, 5.054, 0.806], [12.578, 0.158, 7.989], [2.452, 3.004, 2.953], [7.129, 10.754, 2.179], [0.458, 3.749, 9.395], [5.32, 9.781, 6.906], [4.738, 2.388, 10.466], [8.416, 6.742, 6.964], [12.256, 12.934, 2.204], [10.321, 13.372, 0.492], [0.255, 10.111, 9.71], [1.648, 2.663, 5.334], [4.862, 9.054, 4.55], [2.801, 2.805, 8.941], [3.663, 8.985, 0.304], [10.904, 8.428, 1.922], [5.571, 6.962, 3.189], [9.093, 11.003, 5.865], [0.022, 0.816, 5.565], [12.405, 1.447, 3.464], [3.381, 5.107, 1.964], [6.833, 3.838, 10.701], [1.235, 12.292, 2.193], [12.451, 9.573, 3.372], [9.261, 1.296, 5.892], [0.234, 0.441, 11.201], [8.834, 3.284, 7.331], [3.11, 4.787, 12.959], [9.656, 6.497, 2.777], [3.589, 11.374, 1.411], [6.594, 4.988, 0.956], [13.365, 6.272, 9.877]], "In": [[6.549, 1.44, 1.558], [9.246, 9.695, 9.456], [3.337, 12.587, 11.345], [6.513, 10.616, 12.32], [1.547, 10.751, 6.212], [10.865, 2.555, 10.986], [3.421, 7.255, 10.332], [5.431, 13.29, 7.484], [9.977, 7.432, 12.357], [3.152, 6.592, 6.754], [13.441, 6.042, 4.236], [5.764, 3.04, 4.936]], "Se": [[4.874, 11.283, 3.538], [8.633, 11.716, 11.147], [1.425, 7.949, 8.663], [6.944, 0.556, 5.454], [4.332, 1.41, 3.164], [0.481, 2.285, 1.781], [3.626, 11.266, 7.808], [4.034, 9.918, 11.427], [11.578, 9.157, 10.582], [12.618, 8.207, 5.299], [12.266, 7.537, 0.18], [6.646, 4.137, 7.173], [7.27, 3.003, 13.025], [9.937, 8.92, 7.077], [7.147, 11.106, 7.693], [8.767, 13.528, 2.452], [6.183, 8.865, 0.726], [3.51, 2.396, 12.508], [0.926, 4.808, 6.272], [0.908, 9.863, 2.121], [5.206, 12.745, 0.064], [5.57, 0.088, 10.118], [12.106, 2.72, 8.342], [9.028, 5.619, 0.615], [8.113, 9.393, 4.043], [0.076, 2.818, 11.668], [10.268, 5.108, 6.729], [5.313, 7.764, 8.071], [11.438, 4.83, 3.045], [2.493, 8.596, 5.0], [10.446, 5.349, 10.7], [7.521, 3.694, 3.033], [12.901, 10.849, 7.54], [3.82, 5.056, 8.785], [1.109, 12.471, 12.791], [10.104, 13.241, 7.471], [4.995, 6.112, 12.168], [11.59, 13.35, 10.584], [11.58, 11.597, 4.149], [1.231, 6.321, 2.017], [9.462, 9.71, 0.532], [7.799, 7.958, 10.835], [1.326, 6.292, 11.91], [4.291, 5.38, 4.637], [1.705, 0.051, 9.371], [8.539, 2.244, 9.601], [10.606, 2.177, 0.13], [1.804, 12.862, 4.692], [3.591, 2.016, 6.732]]}}, "structure_as_vasp_had_left_it": {"cubic_cell_side_angstrom": 13.548, "positions_angstrom": {"Ge": [[8.191, 5.855, 9.578], [7.807, 6.965, 4.401], [10.867, 11.305, 12.418], [9.846, 2.034, 3.531], [12.896, 5.096, 0.783], [12.592, 0.168, 8.019], [2.438, 3.037, 2.997], [7.105, 10.782, 2.18], [0.479, 3.762, 9.44], [5.318, 9.789, 6.9], [4.753, 2.368, 10.494], [8.403, 6.715, 6.946], [12.241, 12.937, 2.163], [10.307, 13.41, 0.446], [0.25, 10.107, 9.726], [1.625, 2.68, 5.367], [4.855, 9.051, 4.544], [2.809, 2.804, 8.982], [3.655, 8.994, 0.333], [10.926, 8.448, 1.881], [5.557, 6.946, 3.166], [9.134, 10.956, 5.832], [13.54, 0.832, 5.582], [12.399, 1.43, 3.444], [3.394, 5.131, 2.01], [6.826, 3.842, 10.727], [1.237, 12.352, 2.148], [12.471, 9.596, 3.343], [9.225, 1.252, 5.933], [0.243, 0.45, 11.235], [8.822, 3.252, 7.356], [3.18, 4.757, 13.021], [9.671, 6.516, 2.735], [3.598, 11.403, 1.4], [6.631, 4.955, 0.941], [13.421, 6.269, 9.995]], "In": [[6.534, 1.395, 1.528], [9.163, 9.763, 9.394], [3.371, 12.602, 11.379], [6.567, 10.497, 12.293], [1.533, 10.78, 6.198], [10.887, 2.605, 11.003], [3.474, 7.272, 10.379], [5.36, 13.325, 7.463], [9.991, 7.496, 12.309], [3.143, 6.605, 6.791], [13.431, 6.05, 4.244], [5.806, 3.035, 4.92]], "Se": [[4.861, 11.295, 3.545], [8.635, 11.765, 11.139], [1.397, 7.916, 8.705], [6.927, 0.515, 5.439], [4.325, 1.446, 3.176], [0.472, 2.317, 1.801], [3.616, 11.263, 7.82], [4.029, 9.896, 11.449], [11.517, 9.221, 10.551], [12.622, 8.247, 5.285], [12.296, 7.566, 0.133], [6.621, 4.073, 7.221], [7.328, 2.983, 13.028], [9.942, 8.867, 7.064], [7.149, 11.129, 7.654], [8.796, 13.538, 2.452], [6.178, 8.848, 0.787], [3.547, 2.354, 12.555], [0.917, 4.831, 6.305], [0.926, 9.905, 2.11], [5.26, 12.71, 0.046], [5.591, 0.079, 10.097], [12.133, 2.747, 8.374], [9.036, 5.657, 0.563], [8.104, 9.396, 4.029], [0.099, 2.833, 11.71], [10.247, 5.067, 6.712], [5.316, 7.777, 8.079], [11.443, 4.841, 3.004], [2.483, 8.601, 5.008], [10.41, 5.4, 10.647], [7.62, 3.675, 3.057], [12.905, 10.866, 7.563], [3.837, 5.057, 8.827], [1.105, 12.446, 12.799], [10.123, 13.217, 7.484], [5.081, 6.063, 12.23], [11.604, 13.395, 10.605], [11.578, 11.611, 4.132], [1.246, 6.362, 2.036], [9.47, 9.737, 0.504], [7.753, 8.02, 10.834], [1.417, 6.277, 11.99], [4.319, 5.379, 4.681], [1.709, 0.056, 9.398], [8.557, 2.241, 9.628], [10.643, 2.214, 0.138], [1.785, 12.911, 4.697], [3.581, 2.042, 6.756]]}}, "notes_on_the_results": {"why_null": "Values of youngs_modulus_gpa, bulk_modulus_gpa and shear_modulus_gpa that aren't known to be sound are left out."}, "run_times": ["melt and quench on a learned NEP in LAMMPS, and an anneal on PET-MAD-S 1.6, 6 runs (97 to 103 atoms): 1,048 to 1,542 s each on 4 vCPUs (AMD EPYC).", "r²SCAN+rVV10 relaxation in our DFT code, 6 runs (97 to 103 atoms): 79 to 329 s each on 8 vCPUs (AMD EPYC, Intel Xeon).", "r²SCAN optical spectrum and HSE06 levels in our DFT code, 6 runs (97 to 103 atoms): 91 to 143 s each on 16 vCPUs (AMD EPYC, Intel Xeon)."]}